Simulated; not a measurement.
{"series": "Loss of Cl from MCl2(OtBu) as a radical, in the gas", "what_changes": "the central atom, M", "about": "These values are gathered from the members' own records, and the series may have further members that aren't given here. A pair of members is compared in the methods that have both. The methods disagree on it if two put it in opposite orders, each by more than any stated margin, and it's otherwise too close to tell if one is within that margin. Signs are counted likewise. A percentage is null where the mean size is within the margin. Agreement between methods doesn't show that they're right.", "quantities": [{"quantity": "the reaction's enthalpy at 298 K, in kJ/mol", "methods_and_checks": ["Single points, in Gaussian bases, on PBE0-D3(BJ) structures, with shared vibrational and spin–orbit terms. CCSD(T) is in a triple-zeta basis, with MP2's correction to quadruple zeta. A member may never have been made. The check that follows covers only the members that are marked as within it. On 36 measured main-group bond enthalpies (nearly all to H, halogens or alkyls, and none of them to Ga or In), ωB97M-V is off by a mean of 10 kJ/mol (3.1%), and passes the marks that were set beforehand."], "members": [{"member": "BCl2(OtBu)", "ωB97M-V": 502.7, "PBE0-D3(BJ)": 485.7, "r²SCAN-D4": 479.3, "ωB97M(2)": 495.1, "CCSD(T)": 487.6}, {"member": "AlCl2(OtBu)", "ωB97M-V": 498.5, "PBE0-D3(BJ)": 476.2, "r²SCAN-D4": 481.1, "ωB97M(2)": 486.2, "CCSD(T)": 486.5}, {"member": "GaCl2(OtBu)", "ωB97M-V": 408.8, "PBE0-D3(BJ)": 402.1, "r²SCAN-D4": 401.2, "ωB97M(2)": 410.8, "CCSD(T)": 410.7}, {"member": "InCl2(OtBu)", "ωB97M-V": 368.7, "PBE0-D3(BJ)": 356.6, "r²SCAN-D4": 355.1, "ωB97M(2)": 366.1, "CCSD(T)": 360.3}], "agreement": {"margin": 4.0, "all methods": {"on_each_member's_sign": {"agree": 4, "disagree": 0}, "on_each_pair's_order": {"agree": 5, "disagree": 0, "too_close_to_tell": 1}}, "PBE0-D3(BJ) against ωB97M-V": {"on_each_member's_sign": {"agree": 4, "disagree": 0}, "on_each_pair's_order": {"agree": 6, "disagree": 0}, "mean_difference": -14.5, "mean_absolute_difference_as_percent_of_the_mean_size": 3.3, "mean_absolute_difference_in_changes_between_members_as_percent_of_their_mean_size": 10.5}, "r²SCAN-D4 against ωB97M-V": {"on_each_member's_sign": {"agree": 4, "disagree": 0}, "on_each_pair's_order": {"agree": 5, "disagree": 0, "too_close_to_tell": 1}, "mean_difference": -15.5, "mean_absolute_difference_as_percent_of_the_mean_size": 3.5, "mean_absolute_difference_in_changes_between_members_as_percent_of_their_mean_size": 10.4}, "ωB97M(2) against ωB97M-V": {"on_each_member's_sign": {"agree": 4, "disagree": 0}, "on_each_pair's_order": {"agree": 6, "disagree": 0}, "mean_difference": -5.12, "mean_absolute_difference_as_percent_of_the_mean_size": 1.4, "mean_absolute_difference_in_changes_between_members_as_percent_of_their_mean_size": 9.7}, "CCSD(T) against ωB97M-V": {"on_each_member's_sign": {"agree": 4, "disagree": 0}, "on_each_pair's_order": {"agree": 5, "disagree": 0, "too_close_to_tell": 1}, "mean_difference": -8.4, "mean_absolute_difference_as_percent_of_the_mean_size": 2.1, "mean_absolute_difference_in_changes_between_members_as_percent_of_their_mean_size": 11.1}}}, {"quantity": "the length of the bond that breaks, in Å", "methods_and_checks": ["Relaxed in PBE0-D3(BJ), in the DFT code. On 33 measured gas-phase bond lengths, PBE0-D3(BJ) is off by a mean of 0.009 Å (0.5%), and passes the marks that were set beforehand."], "members": [{"member": "BCl2(OtBu)", "PBE0-D3(BJ)": 1.768}, {"member": "AlCl2(OtBu)", "PBE0-D3(BJ)": 2.083}, {"member": "GaCl2(OtBu)", "PBE0-D3(BJ)": 2.12}, {"member": "InCl2(OtBu)", "PBE0-D3(BJ)": 2.313}]}]}